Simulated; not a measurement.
{"formula": "Ni4Be3Si", "space_group": "R-3m", "property": "electric field gradients and quadrupole couplings", "method": {"name": "r²SCAN", "program": "our DFT code", "known_error": "In our tests on 74 crystals, 83 quadrupole couplings of various elements lay typically 10% from the measured ones, and within 25% four times in five, though small ones can be far off."}, "notes": ["The gradients are for atoms at rest. Vzz is the tensor's principal value of largest size. A coupling is the size of eQVzz/h, for the isotope's tabulated quadrupole moment Q (Stone, IAEA, INDC(NDS)-0833, 2021). A site's number counts its element's sites in the structure's order."], "caution": "Some of these results are doubtful; see the notes after them.", "structure": {"cell": {"a": 3.744, "c": 18.34}, "sites": [["Ni", "6c", 0, 0, 0.1228], ["Ni", "6c", 0, 0, 0.3738], ["Be", "3a", 0, 0, 0], ["Be", "6c", 0, 0, 0.2516], ["Si", "3b", 0, 0, 0.5]], "relaxed_in": "r²SCAN", "starting_structure": "a calculated one from the Alexandria database"}, "values": {"sites": {"Ni1": {"Vzz_1e21_V_per_m2": -0.58, "asymmetry": 0.0, "isotope": "61Ni", "quadrupole_coupling_size_MHz": 2.26, "highest_NQR_line_MHz": 1.13}, "Ni2": {"Vzz_1e21_V_per_m2": 0.6, "asymmetry": 0.0, "isotope": "61Ni", "quadrupole_coupling_size_MHz": 2.35, "highest_NQR_line_MHz": 1.17}, "Be1": {"Vzz_1e21_V_per_m2": 0.0}, "Be2": {"Vzz_1e21_V_per_m2": 0.03}, "Si": {"Vzz_1e21_V_per_m2": -0.36, "asymmetry": 0.0}}}, "ground_state": {"method": "r²SCAN", "program": "our DFT code", "energy_above_hull_meV_per_atom": 8, "magnetic_order": "none"}, "notes_on_the_results": {"notes": ["At Be1, Vzz is under 0.005 in size, and is counted as zero.", "The gradient at Ni1 and Ni2 is less sure than the known error says. In our repeats of gradients over 0.3 × 10²¹ V/m² that passed our other checks, our DFT code's and VASP's sizes differed by over a quarter at 17 of 48 sites of Ni and 12 of 44 of Ir, against 4% of all others.", "At Ni1, Ni2 and Si, a coarser mesh of k-points may change the gradient by up to a quarter, or by 0.04 × 10²¹ V/m² where it is small.", "At Be2 the asymmetry comes out as 0.00, with Vzz along c (towards a neighbouring Ni), and 9Be's coupling and highest NQR line as 0.035 and 0.018 MHz. Only Vzz is given as a value, and it shows only that the gradient is near zero, since in a metal so small a one may be mostly the k-mesh's noise."]}, "run_times": {"this_property": ["Our DFT code, r²SCAN single point with electric field gradients, 2 runs (8 atoms): 15 s (2,916 k-points) and 19 s (5,324 k-points) on 16 vCPUs (Intel Xeon)."]}}